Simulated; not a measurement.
{"material": "Y(0001) on HfO₂(210) (polar orthorhombic hafnia structure)", "family": "metal films on ceramics with which they would react", "design": {"metal": "Y(0001)", "substrate": "o-HfO2(210)"}, "interface": "Y(0001) on HfO₂(210) (polar orthorhombic hafnia structure)", "metal_structure": "hcp", "model": "A clean film on a clean face, at 0 K. It is strained to a common cell with at least six of its atoms to a layer, and never to a smaller one or a multiple of that, even where the two lattices match, so it usually meets the face at many different sites. The work of adhesion is the work to part them, or twice the metal's surface energy if that is less. The contact angle follows from it by the Young–Dupré equation.", "method": "r²SCAN+rVV10 with PAW at 450 eV, in the DFT code. The learned potential PET-MAD searched for the face's reconstruction and the film's placing, and DFT relaxed the lowest that it found, with the ceramic's lower half held and the film's outer layers rigid. There is no dipole correction. Each material's crystal and surface energy, and an insulator's band edges, were calculated once beforehand, and aren't among this design's timed runs.", "check_against_measurements": {"summary": "This method failed its check. On 45 pairs that would react, changes in the work of adhesion were 1.3 J/m² from those of liquid drops, mostly read at second hand, where 0.45 was allowed and predicting none gives 0.94. Under half of the large changes had the right sign. The drops' works were divided by 0.78, for temperature. A real drop lies on the products of its reaction, while this film lies on the unreacted crystal. The angle was not scored, and the height and any barrier are unchecked.", "properties": {}}, "caution": "Some of these results are doubtful; see the notes after them.", "work_of_adhesion_J_per_m2": 2.31, "work_to_part_J_per_m2": 2.31, "work_to_part_before_sides_relax_J_per_m2": 4.04, "work_to_part_by_PET_MAD_J_per_m2": 2.02, "contact_angle_degrees": 24, "metal_surface_energy_J_per_m2": 1.21, "ceramic_surface_energy_mean_of_both_faces_J_per_m2": 1.91, "first_layer_above_highest_ceramic_atom_angstrom": 1.64, "first_layer_to_nearest_ceramic_atom": {"Y–O": {"least_angstrom": 2.21, "mean_angstrom": 2.6}, "Y–Hf": {"least_angstrom": 3.14, "mean_angstrom": 3.38}}, "in_the_top_angstrom_of_a_cell_of_the_bare_face": "4 O and 2 Hf", "area_angstrom2": 114.2, "film_principal_strains": [0.0491, -0.0651], "angle_as_laid_between_film_shortest_in_plane_bond_and_face_shortest_repeat_degrees": 17.8, "k_mesh": [3, 2, 1], "electron_barrier_with_HSE06_edges_eV": 1.4, "ceramic_HSE06_gap_on_its_mesh_eV": 6.14, "barrier_range_over_the_middle_atoms_eV": 0.65, "barrier_definition": "The bulk's HSE06 conduction edge, lined up on the electrostatic potential at the slab's middle atoms, less the slab's r²SCAN+rVV10 Fermi level. The range is the span of those atoms' line-ups. That span is between single sites of a thin, relaxed slab, and isn't the mean's error. In 173 test designs the innermost atoms alone moved the mean by at most about 0.25 eV.", "bulk_HSE06_and_r2SCAN_edges_seconds_on_16_CPUs": 103, "crystals": ["HfO₂ is indexed in Pca21, with a = 5.230 Å, b = 5.018 Å, c = 5.045 Å, as DFT relaxed it. It started from the Materials Project's entry mp-685097, which PET-MAD relaxed first."], "structure_relaxed_by_PET_MAD": {"cell_angstrom": [[0.0, -10.09, 0.0], [11.317, -5.045, 0.0], [0.0, 0.0, 30.461]], "elements": ["O", "O", "Hf", "Hf", "Hf", "Hf", "O", "O", "O", "O", "O", "O", "O", "O", "O", "O", "O", "O", "Hf", "Hf", "Hf", "Hf", "O", "O", "O", "O", "Hf", "Hf", "Hf", "Hf", "O", "O", "O", "O", "O", "O", "O", "O", "O", "O", "O", "O", "Hf", "Hf", "Hf", "Hf", "O", "O", "O", "O", "Hf", "Hf", "Hf", "Hf", "O", "O", "O", "O", "O", "O", "O", "O", "O", "O", "O", "O", "Hf", "Hf", "Hf", "Hf", "O", "O", "O", "O", "Hf", "Hf", "Hf", "Hf", "O", "O", "O", "O", "O", "O", "O", "O", "O", "O", "O", "O", "Hf", "Hf", "Hf", "Hf", "O", "O", "Y", "Y", "Y", "Y", "Y", "Y", "Y", "Y", "Y", "Y", "Y", "Y", "Y", "Y", "Y", "Y", "Y", "Y", "Y", "Y", "Y", "Y", "Y", "Y", "Y", "Y", "Y", "Y", "Y", "Y", "Y", "Y", "Y", "Y", "Y", "Y", "Y", "Y", "Y", "Y"], "positions_angstrom": [[10.199, -9.206, 5.508], [10.199, -14.25, 5.508], [0.212, -8.022, 6.302], [0.212, -2.978, 6.302], [5.941, -9.956, 6.146], [5.941, -4.911, 6.146], [4.4, -8.933, 5.5], [4.4, -3.888, 5.5], [7.528, -8.741, 6.277], [7.528, -3.696, 6.277], [7.642, -6.174, 6.505], [7.642, -11.219, 6.505], [1.828, -9.152, 6.467], [1.828, -4.107, 6.467], [1.839, -6.641, 6.583], [1.839, -1.596, 6.583], [5.186, -6.652, 6.861], [5.186, -11.697, 6.861], [3.476, -7.803, 6.874], [3.476, -2.758, 6.874], [9.126, -9.978, 7.008], [9.126, -4.933, 7.008], [10.366, -6.66, 7.223], [10.366, -11.705, 7.223], [5.681, -9.193, 7.959], [5.681, -4.148, 7.959], [7.016, -7.485, 7.928], [7.016, -12.53, 7.928], [1.586, -10.247, 8.193], [1.586, -5.202, 8.193], [11.048, -9.111, 8.012], [11.048, -14.156, 8.012], [3.173, -8.876, 8.583], [3.173, -3.831, 8.583], [3.252, -6.34, 8.79], [3.252, -11.385, 8.79], [8.513, -8.822, 8.686], [8.513, -13.867, 8.686], [8.553, -6.32, 8.994], [8.553, -11.365, 8.994], [0.805, -6.847, 9.258], [0.805, -1.802, 9.258], [10.24, -7.563, 9.221], [10.24, -12.608, 9.221], [4.739, -10.086, 9.523], [4.739, -5.041, 9.523], [5.848, -6.874, 9.529], [5.848, -11.919, 9.529], [1.322, -9.308, 10.301], [1.332, -4.291, 10.269], [2.494, -7.58, 10.284], [2.504, -2.542, 10.295], [8.348, -10.086, 10.557], [8.31, -5.042, 10.529], [6.448, -9.366, 10.594], [6.448, -4.32, 10.628], [9.986, -8.819, 10.898], [9.931, -13.869, 10.886], [10.055, -6.316, 11.034], [10.142, -11.342, 11.066], [3.93, -8.91, 11.112], [4.002, -3.837, 11.054], [4.128, -6.375, 11.218], [4.143, -11.442, 11.196], [7.606, -6.687, 11.732], [7.674, -11.785, 11.7], [5.776, -7.632, 11.535], [5.796, -2.566, 11.518], [0.193, -10.135, 11.716], [0.316, -5.028, 11.849], [1.675, -6.714, 11.998], [1.733, -1.419, 11.972], [8.214, -9.249, 12.701], [8.264, -4.187, 12.785], [9.346, -7.533, 12.651], [9.432, -12.556, 12.647], [3.85, -10.298, 12.85], [3.754, -5.164, 12.787], [2.761, -8.943, 13.998], [2.027, -4.111, 12.917], [5.429, -8.986, 13.216], [5.304, -3.922, 13.323], [5.472, -6.453, 13.378], [5.51, -11.507, 13.336], [10.86, -8.822, 13.377], [11.138, -13.867, 13.253], [10.947, -6.324, 13.406], [10.99, -11.36, 13.5], [2.976, -6.252, 14.415], [3.051, -1.5, 14.292], [1.295, -7.478, 14.032], [1.236, -2.496, 13.895], [7.003, -10.248, 13.969], [6.976, -5.184, 13.942], [8.501, -6.579, 14.339], [8.565, -11.641, 14.321], [4.645, -17.848, 14.98], [4.78, -12.708, 15.197], [2.48, -10.173, 16.103], [2.431, -15.359, 16.347], [8.094, -17.595, 16.358], [8.105, -12.805, 16.202], [6.19, -20.194, 17.118], [11.832, -17.672, 17.16], [10.335, -15.21, 15.135], [10.277, -20.24, 15.206], [6.796, -18.304, 19.572], [5.761, -15.154, 17.899], [4.244, -11.854, 18.985], [3.485, -18.084, 18.87], [9.941, -19.37, 19.054], [9.132, -15.558, 18.964], [7.865, -12.092, 19.439], [2.22, -14.644, 19.506], [12.475, -15.752, 19.521], [11.412, -22.63, 17.942], [5.215, -17.056, 22.119], [4.083, -13.525, 22.119], [2.951, -9.993, 22.119], [1.82, -16.552, 22.119], [8.61, -17.561, 22.119], [7.478, -14.029, 22.119], [6.346, -20.588, 22.119], [12.005, -18.065, 22.119], [10.873, -14.534, 22.119], [9.742, -21.092, 22.119], [6.724, -18.401, 24.961], [5.592, -14.87, 24.961], [4.46, -11.339, 24.961], [3.328, -17.897, 24.961], [10.119, -18.906, 24.961], [8.987, -15.374, 24.961], [7.855, -11.843, 24.961], [2.197, -14.366, 24.961], [12.382, -15.879, 24.961], [11.25, -22.437, 24.961]]}, "structure_relaxed_by_DFT": {"cell_angstrom": [[0.0, -10.09, 0.0], [11.317, -5.045, 0.0], [0.0, 0.0, 30.461]], "elements": ["O", "O", "Hf", "Hf", "Hf", "Hf", "O", "O", "O", "O", "O", "O", "O", "O", "O", "O", "O", "O", "Hf", "Hf", "Hf", "Hf", "O", "O", "O", "O", "Hf", "Hf", "Hf", "Hf", "O", "O", "O", "O", "O", "O", "O", "O", "O", "O", "O", "O", "Hf", "Hf", "Hf", "Hf", "O", "O", "O", "O", "Hf", "Hf", "Hf", "Hf", "O", "O", "O", "O", "O", "O", "O", "O", "O", "O", "O", "O", "Hf", "Hf", "Hf", "Hf", "O", "O", "O", "O", "Hf", "Hf", "Hf", "Hf", "O", "O", "O", "O", "O", "O", "O", "O", "O", "O", "O", "O", "Hf", "Hf", "Hf", "Hf", "O", "O", "Y", "Y", "Y", "Y", "Y", "Y", "Y", "Y", "Y", "Y", "Y", "Y", "Y", "Y", "Y", "Y", "Y", "Y", "Y", "Y", "Y", "Y", "Y", "Y", "Y", "Y", "Y", "Y", "Y", "Y", "Y", "Y", "Y", "Y", "Y", "Y", "Y", "Y", "Y", "Y"], "positions_angstrom": [[10.199, -9.206, 5.508], [10.199, -14.25, 5.508], [0.212, -8.022, 6.302], [0.212, -2.978, 6.302], [5.941, -9.956, 6.146], [5.941, -4.911, 6.146], [4.4, -8.933, 5.5], [4.4, -3.888, 5.5], [7.528, -8.741, 6.277], [7.528, -3.696, 6.277], [7.642, -6.174, 6.505], [7.642, -11.219, 6.505], [1.828, -9.152, 6.467], [1.828, -4.107, 6.467], [1.839, -6.641, 6.583], [1.839, -1.596, 6.583], [5.186, -6.652, 6.861], [5.186, -11.697, 6.861], [3.476, -7.803, 6.874], [3.476, -2.758, 6.874], [9.126, -9.978, 7.008], [9.126, -4.933, 7.008], [10.366, -6.66, 7.223], [10.366, -11.705, 7.223], [5.681, -9.193, 7.959], [5.681, -4.148, 7.959], [7.016, -7.485, 7.928], [7.016, -12.53, 7.928], [1.586, -10.247, 8.193], [1.586, -5.202, 8.193], [11.048, -9.111, 8.012], [11.048, -14.156, 8.012], [3.173, -8.876, 8.583], [3.173, -3.831, 8.583], [3.252, -6.34, 8.79], [3.252, -11.385, 8.79], [8.513, -8.822, 8.686], [8.513, -13.867, 8.686], [8.553, -6.32, 8.994], [8.553, -11.365, 8.994], [0.805, -6.847, 9.258], [0.805, -1.802, 9.258], [10.24, -7.563, 9.221], [10.24, -12.608, 9.221], [4.739, -10.086, 9.523], [4.739, -5.041, 9.523], [5.848, -6.874, 9.529], [5.848, -11.919, 9.529], [1.357, -9.345, 10.274], [1.353, -4.324, 10.221], [2.492, -7.582, 10.322], [2.508, -2.549, 10.328], [8.353, -10.106, 10.614], [8.322, -5.051, 10.577], [6.455, -9.39, 10.578], [6.455, -4.349, 10.589], [10.013, -8.846, 10.847], [9.992, -13.904, 10.821], [10.079, -6.338, 11.034], [10.153, -11.37, 11.057], [3.963, -8.886, 11.087], [4.031, -3.812, 11.026], [4.124, -6.336, 11.248], [4.145, -11.415, 11.211], [7.661, -6.792, 11.638], [7.723, -11.876, 11.621], [5.785, -7.603, 11.543], [5.813, -2.558, 11.518], [0.206, -10.16, 11.721], [0.349, -5.076, 11.838], [1.616, -6.793, 11.95], [1.668, -1.503, 11.892], [8.28, -9.317, 12.688], [8.326, -4.28, 12.661], [9.367, -7.558, 12.672], [9.47, -12.592, 12.66], [3.938, -10.257, 12.901], [3.838, -5.108, 12.859], [2.77, -8.943, 13.936], [2.057, -4.134, 12.814], [5.521, -8.929, 13.16], [5.442, -3.874, 13.225], [5.559, -6.415, 13.357], [5.599, -11.494, 13.289], [10.897, -8.843, 13.313], [11.161, -13.882, 13.224], [10.974, -6.331, 13.422], [11.012, -11.356, 13.482], [2.976, -6.288, 14.307], [3.042, -1.531, 14.171], [1.274, -7.497, 14.122], [1.245, -2.558, 13.884], [7.01, -10.23, 14.016], [7.04, -5.124, 13.962], [8.469, -6.618, 14.294], [8.544, -11.673, 14.24], [4.693, -17.838, 14.974], [4.806, -12.689, 15.168], [2.536, -10.151, 15.989], [2.526, -15.37, 16.28], [8.119, -17.574, 16.314], [8.102, -12.79, 16.139], [6.228, -20.215, 17.056], [11.992, -17.72, 17.122], [10.446, -15.201, 15.207], [10.327, -20.284, 15.231], [6.833, -18.358, 19.479], [5.849, -15.119, 17.99], [4.298, -11.87, 18.902], [3.566, -18.146, 18.798], [9.971, -19.388, 18.925], [9.243, -15.6, 18.94], [8.003, -12.132, 19.364], [2.327, -14.689, 19.452], [12.527, -15.813, 19.424], [11.548, -22.668, 17.797], [5.287, -17.04, 21.983], [4.156, -13.509, 21.983], [3.024, -9.978, 21.983], [1.892, -16.536, 21.983], [8.682, -17.545, 21.983], [7.551, -14.014, 21.983], [6.419, -20.572, 21.983], [12.078, -18.049, 21.983], [10.946, -14.518, 21.983], [9.814, -21.076, 21.983], [6.796, -18.386, 24.825], [5.665, -14.854, 24.825], [4.533, -11.323, 24.825], [3.401, -17.881, 24.825], [10.191, -18.89, 24.825], [9.06, -15.359, 24.825], [7.928, -11.827, 24.825], [2.269, -14.35, 24.825], [12.455, -15.863, 24.825], [11.323, -22.422, 24.825]]}, "notes_on_the_results": {"warnings": ["The first layer's atoms have moved sideways against one another by 0.8 Å in rms, so that layer has turned or rearranged under the rest of the film, and the results are for that structure. In PET-MAD this placing takes 2.02 J/m² to part, against a median of 2.01 for all 16.", "In every placing that PET-MAD tried, some atom left its layer, so this interface is not abrupt.", "By PET-MAD's energies of known phases, these two would react, by 0.35 eV an atom. This is their contact before any new phase has grown."]}, "run_times": ["search of a film's placings with PET-MAD (136 atoms): 181 s on 16 vCPUs (Intel Xeon).", "r²SCAN+rVV10 relaxation of a slab, 5 runs (40 to 136 atoms): 65 to 1,328 s each on 16 vCPUs (AMD EPYC, Intel Xeon).", "r²SCAN+rVV10 levels of a slab (136 atoms): 95 s on 16 vCPUs (AMD EPYC)."]}